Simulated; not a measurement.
{"formula": "KEuSiS4", "space_group": "P2_1", "property": "relaxed structure and ground state", "method": {"name": "PBEsol", "program": "VASP 6.6.1", "in_general": "The crystal is relaxed with density functional theory in VASP, a plane-wave PAW code, using PBEsol, a GGA functional, with spin. DFT starts from a learned potential's guess (PET-MAD or PET-OMat) where that lies near the starting structure, and from the starting structure too where the guess goes far. A few collinear magnetic orders are tried wherever a moment survives, and the relaxation keeps the starting symmetry unless such an order lowers it. All this is at 0 K, for perfectly ordered crystals, without zero-point energy, spin–orbit coupling, a Hubbard U or long-range dispersion forces. VASP gives the energies, forces and stresses, and our own optimiser moves the atoms and the cell, with the stress corrected for the finite cutoff.", "caveats": ["The ground state's runs didn't search the filling of the open d or f shell, so a state of lower energy, perhaps with a gap, may have been missed."]}, "caution": "Some of these results are doubtful; see the notes after them.", "values": {"volume_Å3_per_atom": 24.62, "density_g_per_cm3": 3.35, "formation_energy_eV_per_atom": -1.322, "band_gap_eV": 0.0, "magnetic_order": "ferromagnetic", "net_spin_moment_μB_per_formula_unit": 6.0, "largest_atomic_spin_moment_μB": 6.34}, "structure": {"cell": {"a": 6.46, "b": 6.489, "c": 8.636, "beta": 107.81}, "sites": [["K", "2a", 0.2265, 0, 0.4339], ["Eu", "2a", 0.271, 0.0255, 0.948], ["Si", "2a", 0.2811, 0.4866, 0.1813], ["S", "2a", 0.0885, 0.4413, 0.9356], ["S", "2a", 0.0862, 0.485, 0.3365], ["S", "2a", 0.4778, 0.7503, 0.7698], ["S", "2a", 0.479, 0.7559, 0.2136]], "relaxed_in": "PBEsol", "starting_structure": "a measured one from the Crystallography Open Database", "before_relaxation": {"space_group": "P2_1", "cell": {"a": 6.426, "b": 6.582, "c": 8.566, "beta": 107.83}, "sites": [["K", "2a", 0.2251, 0, 0.434], ["Eu", "2a", 0.2701, 0.02, 0.9493], ["Si", "2a", 0.2835, 0.4871, 0.18], ["S", "2a", 0.0858, 0.441, 0.9343], ["S", "2a", 0.0884, 0.4863, 0.3355], ["S", "2a", 0.4795, 0.751, 0.7733], ["S", "2a", 0.4811, 0.7504, 0.2095]]}}, "measured": ["Measured at 170 K: a = 6.426 Å, b = 6.582 Å, c = 8.566 Å and β = 107.83° (Evenson and Dorhout, Inorganic Chemistry, 2001; COD 4319634). The relaxed volume is 0.1% smaller. In the measured cell, the relaxed fractional coordinates put every atom within 0.05 Å of its measured place."], "notes_on_the_results": {"notes": ["Relaxed KEuSiS₄: space group P2_1, 14 atoms in the primitive cell, 24.62 Å³ per atom, 3.35 g/cm³", "Neighbours: K has 8 S at 3.24 to 3.50 Å. Eu has 7 S at 2.82 to 2.93 Å. Si has 4 S (1 at 2.10 and 3 at 2.13 Å) [SiS₄ tetrahedron, angles 101 to 114°]. S1 has 1 Si at 2.13 Å, 2 Eu at 2.85 and 2.93 Å and 1 K at 3.24 Å. S2 has 1 Si at 2.10 Å, 1 Eu at 2.82 Å and 3 K (1 at 3.24, 1 at 3.31 and 1 at 3.50 Å). S3 and S4 have 1 Si at 2.13 Å, 2 Eu at 2.86 to 2.93 Å and 2 K at 3.27 to 3.48 Å. The shortest Eu–Si distance is 3.41 Å and K–Si 3.83 Å.", "Formation energy: −1.322 eV per atom, from bcc K (space group Im-3m), hcp Eu (space group P6_3/mmc, ferromagnetic in PBEsol; PBEsol puts this form 12 meV per atom lower than bcc Eu), Si (space group Fd-3m) and orthorhombic S₈ (space group Fddd).", "A moment of about 6 μB marks Eu as trivalent, or nearly so. The real trivalent ion has no moment in its ground state, since its orbital moment, which is left out here, cancels its spin. Functionals also tend to put its one empty majority-spin 4f level too low, which can make a gap far too narrow.", "Magnetism: undecided, since the lowest states are too close to rank with confidence. One has opposed spins and no net moment, and the results here are for another, which is ferromagnetic, with a net moment of 6.00 μB per formula unit (μ₀M = 0.406 T). The moments within atomic spheres, whose radii are about 0.4 of each atom's shortest bond and so grow with it, are Eu 6.34, S1 −0.06, S2 −0.04, S3 −0.08, S4 −0.09 μB.", "This is the lowest state found from 11 collinear starts. On the structure relaxed from parallel spins, rougher runs with fewer k-points give the states these energies in meV per Eu, by the share of Eu–Eu pairs that are opposed: parallel, 0; none at 4.30 Å, none at 5.05 Å and all at 8.13 Å, +2.6; 1/4 at 4.30 Å, 1/4 at 5.05 Å and 1/4 at 8.13 Å, +15.5; none at 4.30 Å, all at 5.05 Å and none at 8.13 Å, +20; all at 4.30 Å, none at 5.05 Å and all at 8.13 Å, +28. With the full k-points, and relaxed only where that promised a gain, the best other state lies 2.6 meV per Eu higher. The list leaves out further states, from +22 up.", "Band gap (PBEsol): none, as the valence and conduction bands overlap, by at least 0.19 eV. The density of states at the Fermi level, averaged over about 0.1 eV, is 0.93 per eV per atom. Its spin polarisation is 99%, in favour of the majority spin. It is a half-metal: the minority spin has a gap of 3.13 eV, with the Fermi level 0.08 eV above the gap's lower edge. But PBEsol puts europium's filled 4f states too high, which often closes a gap, and makes what is said of the two spins unreliable. The electrons here nearly fill whole bands, so the real crystal may well be a semiconductor."], "on_the_method": {"caveats": ["A moment of about 6 μB marks Eu as trivalent, or nearly so. The real trivalent ion has no moment in its ground state, since its orbital moment, which is left out here, cancels its spin. Functionals also tend to put its one empty majority-spin 4f level too low, which can make a gap far too narrow.", "The density of states at the Fermi level, averaged over about 0.1 eV, is 0.93 per eV per atom. Its spin polarisation is 99%, in favour of the majority spin. It is a half-metal: the minority spin has a gap of 3.13 eV, with the Fermi level 0.08 eV above the gap's lower edge. But PBEsol puts europium's filled 4f states too high, which often closes a gap, and makes what is said of the two spins unreliable."]}}, "run_times": {"this_calculation": ["VASP, PBEsol single point, 9 runs (14 atoms, spin-polarised): from 76 s (18 k-points, light settings) to 6.9 min (150 k-points) on 16 vCPUs, summing to 28 min.", "VASP, PBEsol single point, 10 runs (spin-polarised): from 3.5 min (28 atoms, 40 k-points, light settings) to 56 min (56 atoms, 24 k-points, light settings) on 32 vCPUs, summing to 1.8 h.", "The learned potential PET-OMat, finite-difference Hessian to precondition DFT's relaxation (14 atoms): 9 s on 4 vCPUs (Intel Xeon).", "VASP, PBEsol relaxation (14 atoms, 60 k-points, spin-polarised, 4 steps): 12 min on 16 vCPUs (Intel Xeon).", "VASP, PBEsol single point with band energies (14 atoms, 144 k-points, bands at 183 k-points, spin-polarised): 24 min on 16 vCPUs (Intel Xeon).", "Together these used 73 vCPU-hours."]}}